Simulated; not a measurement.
{"material": "amorphous Ge₃₃Te₃₉Se₂₈", "nominal_atomic_percent": {"Ge": 33.0, "Se": 28.0, "Te": 39.0}, "how_its_cells_were_made": "A learned potential (a NEP) cooled 6 melts of about 100 atoms (starting temperature 1200 K) at 0.7 K/ps, under 0.3 GPa, and another, PET-MAD, annealed them. VASP, in r²SCAN+rVV10 without spin, then relaxed each glass's atoms and volume at 0 K. The melts were cooled under a load, which was chosen to bring six trial glasses near their measured densities. So fast a quench leaves more disorder than a real glass has, and the composition may really crystallise or unmix.", "cell": "Number 5 of 6. One cell's values scatter about the glass's.", "atoms_in_the_cell": {"Ge": 33, "Se": 28, "Te": 39}, "structure": {"method": "A learned potential's quench, last relaxed in r²SCAN+rVV10 by our DFT code.", "cubic_cell_side_angstrom": 14.765, "positions_angstrom": {"Ge": [[14.71, 11.79, 5.56], [0.48, 9.32, 13.83], [3.23, 1.11, 13.05], [8.09, 6.77, 0.15], [10.15, 4.21, 13.78], [0.37, 1.4, 5.17], [0.2, 8.35, 5.02], [8.95, 8.68, 10.02], [2.65, 8.58, 10.99], [8.93, 13.39, 13.28], [1.22, 4.81, 5.94], [10.69, 5.76, 7.44], [0.88, 5.74, 12.76], [10.02, 11.71, 10.26], [10.73, 2.59, 9.29], [12.08, 14.52, 4.18], [5.48, 7.39, 1.93], [5.13, 2.88, 10.31], [3.61, 10.74, 6.64], [3.23, 14.23, 1.8], [13.97, 6.29, 9.95], [8.5, 4.95, 10.38], [1.06, 6.49, 2.4], [3.84, 2.47, 7.36], [0.08, 12.87, 14.3], [6.5, 9.78, 4.66], [6.08, 13.41, 14.25], [6.6, 4.46, 3.05], [11.62, 0.18, 0.15], [12.26, 14.39, 7.42], [8.85, 3.0, 4.8], [12.57, 13.91, 11.32], [12.65, 5.38, 4.48]], "Se": [[3.22, 1.53, 0.66], [8.64, 4.74, 8.0], [14.16, 6.31, 6.45], [13.4, 9.93, 6.15], [1.89, 10.43, 12.3], [7.72, 0.39, 14.27], [13.52, 10.89, 14.35], [10.16, 7.71, 14.73], [7.73, 6.67, 2.64], [3.07, 6.72, 12.42], [12.28, 4.06, 7.92], [1.06, 1.16, 12.05], [4.55, 8.92, 3.47], [14.01, 0.14, 0.4], [9.88, 0.47, 7.95], [4.42, 0.93, 9.11], [0.76, 3.65, 3.96], [4.02, 3.25, 12.43], [7.4, 11.6, 13.42], [0.25, 4.31, 11.03], [12.48, 1.58, 5.67], [10.77, 12.75, 14.65], [9.45, 13.93, 11.02], [7.79, 4.59, 14.04], [7.78, 2.56, 2.49], [6.76, 4.35, 5.39], [10.55, 6.54, 5.24], [2.08, 12.4, 0.76]], "Te": [[0.64, 13.44, 11.73], [7.91, 0.82, 6.25], [2.15, 10.91, 4.5], [8.25, 10.75, 8.58], [2.01, 8.61, 1.01], [14.2, 13.2, 3.4], [2.59, 11.83, 8.78], [10.85, 5.27, 11.49], [1.14, 8.04, 8.97], [13.35, 7.53, 2.85], [4.36, 5.04, 1.87], [10.07, 9.85, 12.09], [10.95, 1.84, 13.01], [3.43, 6.09, 5.57], [4.79, 9.83, 10.12], [6.99, 7.07, 10.73], [5.79, 11.98, 5.85], [11.5, 5.41, 0.91], [8.35, 10.42, 3.0], [7.65, 2.56, 10.97], [13.71, 7.5, 12.67], [8.31, 13.12, 4.05], [13.24, 3.15, 1.34], [10.93, 1.33, 2.39], [4.15, 8.13, 7.62], [4.44, 13.74, 12.27], [2.94, 14.59, 4.41], [0.65, 13.49, 7.41], [0.94, 4.56, 0.37], [5.39, 12.81, 1.89], [6.01, 8.21, 14.32], [10.71, 12.62, 5.36], [4.83, 1.92, 4.92], [12.47, 11.95, 9.45], [11.18, 7.81, 8.99], [6.85, 8.04, 6.59], [4.62, 4.71, 8.48], [1.19, 2.69, 7.57], [13.12, 1.18, 9.57]]}}, "density": {"method": "The volume that VASP's r²SCAN+rVV10 gave after the learned potential's quench.", "known_error": "It was about 4% under the measured density in 32 chalcogenide glasses and films.", "g_per_cm3": 4.94}, "thermal_conductivity": {"method": "Calculated by the harmonic theory of Allen and Feldman, in r²SCAN+rVV10 without spin, by our plane-wave PAW DFT code. That relaxed the cell's atoms again at its volume, to 0.003 eV/Å, and found its force constants by perturbation theory, at 300 eV and Γ. They were interpolated to 4×4×4 wavevectors, with the long-ranged forces of the Born charges. A mode's diffusivity sums its couplings to the others by the heat flux, and we gave that sum's delta function a Gaussian's standard deviation of 0.33 meV, which is four spacings of the lower half of the modes. The modes have Bose–Einstein statistics, and the structure is frozen at every temperature. Anharmonicity, the long free paths of sound waves, any electrons' heat and a film's interfaces are left out.", "known_error": "It usually reads low, and it failed its check on changes. For about 35 chalcogenide glasses and films at room temperature, it gave a median of about 0.75 of the measured value, and 0.6 to 1.15 for eight in ten. Most bulk selenides read about 0.7, as did Ge₂Sb₂Te₅, the best-measured film, while one laboratory's films and two Te-rich glasses mostly read high. It followed the changes among bulk Ge–Ga–Se glasses, but among like tellurides it did worse than assuming none. Other temperatures are unchecked, and many such glasses soften or crystallise below 600 K.", "at_300_k_w_per_m_k": 0.139, "along_x_y_and_z_at_300_k_w_per_m_k": [0.137, 0.14, 0.139], "by_temperature_w_per_m_k": {"100 K": 0.129, "150 K": 0.135, "200 K": 0.137, "250 K": 0.138, "300 K": 0.139, "400 K": 0.14, "500 K": 0.14, "600 K": 0.14}}, "dielectric_response": {"method": "Perturbation theory in r²SCAN+rVV10 by our DFT code, on one shifted k-point, with the ions' part from the harmonic modes at Γ. One soft mode can dominate that part in a cell.", "known_error": "These weren't checked against measurements, and defect levels in a quenched cell's gap can inflate them. In 99 chalcogenide cells the electronic constant was a median 6% above that of a method in VASP, and the static one 9%. In this cell, the program warned that the k-points may be too few for this response.", "electronic_dielectric_constant": 12.3, "static_dielectric_constant": 22.7, "mean_born_charges_e": {"Ge": 2.38, "Se": -1.72, "Te": -0.78}}, "run_times": ["r²SCAN+rVV10 relaxation, perturbation theory with a field and Allen–Feldman sums in our DFT code (100 atoms): 1,206 s on 16 vCPUs (AMD EPYC)."]}